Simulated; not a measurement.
{"formula": "Sr4Fe3ReO12", "space_group": "Im-3m", "property": "magnetic ground state among collinear orders", "method": {"name": "r²SCAN+U (U = 2.5 eV on Fe)", "program": "dft", "known_error": "On oxides and halides with a U in our tests, it told rightly whether a magnet has a net moment or is an antiferromagnet in 158 of 184, missed measured ordered moments by 0.3 μB on average, and gave an order to 10 of 11 that really have none. Its competing phases and elements may have used any of our builds. Put on one zero, their energies agreed within 0.13 meV per atom in nine of ten, but about one magnetic run in fifty ended in another state."}, "notes": ["The moments are spins alone, and a site's is that within a sphere whose radius is about 0.4 of its atom's shortest bond.", "A label such as O2 counts that element's sites, in the structure's order.", "The values with spin–orbit coupling rest on a further run, with no atom moved and the spins started along c. All the others leave it out.", "In our tests on oxides, the gap in r²SCAN with a U missed measured ones by 0.5 eV on average, and was about as often too wide as too narrow.", "With spin–orbit coupling a gap in r²SCAN+U is usually too narrow, so it needn't be nearer the real one than the gap without."], "caution": "Some of these results are doubtful; see the notes after them.", "values": {"magnetic_order": "antiferromagnetic", "kind_of_order_is_decided_in_this_method": true, "net_moment_μB_per_formula_unit": 0.0, "site_moments_μB": {"Fe": [3.9, -3.9], "O2": [0.05, -0.05]}, "with_spin_orbit": {"sizes_of_spin_moments_μB": {"Fe": 3.9}}, "without_it_on_the_same_k_points": {"sizes_of_spin_moments_μB": {"Fe": 3.9}}, "list_of_orders": [{"order": "the ground state's order (spins opposed in all of the Fe–Fe pairs at 3.94 Å)", "energy_meV_per_magnetic_atom": -168}, {"order": "spins opposed in 2/3 of the Fe–Fe pairs at 3.94 Å", "energy_meV_per_magnetic_atom": -109}, {"order": "spins opposed in 1/3 of the Fe–Fe pairs at 3.94 Å", "energy_meV_per_magnetic_atom": -49}, {"order": "parallel spins", "energy_meV_per_magnetic_atom": 0}]}, "structure": {"cell": {"a": 7.89}, "sites": [["Sr", "8c", 0.25, 0.25, 0.25], ["Fe", "6b", 0, 0.5, 0.5], ["Re", "2a", 0, 0, 0], ["O", "12d", 0.25, 0, 0.5], ["O", "12e", 0.2357, 0, 0]], "relaxed_in": "r²SCAN+U (U = 2.5 eV on Fe)", "starting_structure": "a calculated one from the Materials Project"}, "ground_state": {"method": "r²SCAN+U", "program": "dft", "energy_above_hull_meV_per_atom": 13}, "notes_on_the_results": {"notes": ["By their coarse meshes of k-points, the list's energies can be several meV off.", "Spins are opposed in all of the Fe–Fe pairs at 3.95 Å and in none at 5.58 Å. The spins form alternating (111) layers, 2.3 Å apart. The pairs that O bridges at over 140° are Fe–O–Fe at 3.95 Å (180°), all opposed.", "This is the lowest state found from nine collinear starts. The list's distances and energies, per Fe, are from rougher runs with fewer k-points, on the structure relaxed from parallel spins. With the two compared states relaxed and with the full k-points, this state lies 171 meV per Fe below parallel spins. The list leaves out the state without moments, which lies at +2424. In the list, the states at −109, −49 and 0 are metals.", "The ground state's band edges weren't searched for again with spin–orbit coupling, so its gap with that may be too wide."]}}